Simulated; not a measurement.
{"formula": "Fe4Ni3Pt", "space_group": "Pmma", "property": "orbital make-up of the electronic states", "method": {"name": "r²SCAN, with Löwdin's projections of the states", "program": "our DFT code", "known_error": "In our tests on 61 crystals, our DFT code and VASP agreed within 0.05 eV on a centre and 1 point on a share nine times in ten, but another choice of orbitals often changes a share by 10 to 60% of itself, and typically moves a centre by 0.1 eV, or by 0.3 for an early metal's d and 0.7 for a metal's p."}, "notes": ["Our DFT code projects the states on free atoms' orbitals, made orthogonal by Löwdin's method, and our own script averages over energy, so counts and shares are approximate.", "A shell's centre is the mean energy of the middle 80% of its filled states, over all its element's atoms, and its marks are the means around their 10% and 90% points. Its count includes its share of the bonds, so a formally empty shell has one too.", "Energies are from the Fermi level, and states are counted down to −12 eV. A shell may have gaps between its marks, so its centre is a mean and needn't be a level. Weight in a distant band can pull a mark far out, and the centre too.", "Densities of states are of both spins, and are converged to about 5%, except beside narrow peaks and in dips. Those at the Fermi level are averaged over about 0.1 eV, so beside a steep edge they take in its tail.", "The rest of the states lies in shells that aren't named, such as most elements' outer s, or in no orbital, as between the atoms. Most metals' empty p shells aren't projected on, so their neighbours' counts and shares take in part of that weight.", "These states are calculated without spin–orbit coupling, which would split Pt 5d.", "The remaining notes are on the crystal's structure and ground state.", "r²SCAN puts the magnetic metals Cr, Fe and Co too low in energy beside many of their compounds, so one that has been made can seem unstable, most of all where that element is among its competing phases.", "r²SCAN can give a metal moments that are too large, or that the real one lacks, and can choose the wrong order."], "structure": {"cell": {"a": 8.378, "b": 5.139, "c": 4.429}, "sites": [["Fe", "4g", 0, 0.2402, 0], ["Fe", "4k", 0.25, 0.2406, 0.3361], ["Ni", "2c", 0, 0, 0.5], ["Ni", "2e", 0.25, 0, 0.835], ["Ni", "2f", 0.25, 0.5, 0.8499], ["Pt", "2d", 0, 0.5, 0.5]], "relaxed_in": "r²SCAN", "starting_structure": "a calculated one from the Alexandria database"}, "values": {"filled_shells": {"Fe 3d": {"electrons_per_atom": 6.7, "centre_eV": -3.01, "lower_mark_eV": -5.2, "upper_mark_eV": -0.8}, "Ni 3d": {"electrons_per_atom": 8.8, "centre_eV": -2.2, "lower_mark_eV": -4.2, "upper_mark_eV": -1.0}, "Pt 5d": {"electrons_per_atom": 9.0, "centre_eV": -4.16, "lower_mark_eV": -5.9, "upper_mark_eV": -1.3}}, "states_at_the_fermi_level_per_eV_per_atom": 0.65, "mean_states_per_eV_per_atom_in_ranges_from_the_fermi_level": {"−1.5 to 0 eV": 1.31, "−0.3 to 0 eV": 0.8, "0 to 0.3 eV": 0.58, "0 to 1.5 eV": 0.74}, "shares_at_the_fermi_level_percent": {"Fe 3d": 54, "Ni 3d": 24, "Pt 5d": 4, "the rest": 18}, "states_at_the_fermi_level_per_eV_per_atom_of_its_element": {"Fe 3d": 0.7, "Ni 3d": 0.42, "Pt 5d": 0.22}}, "ground_state": {"method": "r²SCAN", "program": "our DFT code", "energy_above_hull_meV_per_atom": 40, "magnetic_order": "ferromagnetic"}, "notes_on_the_results": {"notes": ["Within 1.5 eV of the Fermi level the density of states, per eV and atom and averaged over about 0.1 eV, is highest (2.56) at −1.45 eV. Within 1.5 eV of the Fermi level it is lowest (0.35) at +0.55 eV."]}, "run_times": {"this_property": ["Our DFT code, r²SCAN single point with density of states (16 atoms, 280 k-points, 1,560-point k-mesh for the density of states, spin-polarised): 89 s on 16 vCPUs (AMD EPYC)."]}}